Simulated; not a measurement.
{"step": "Ir(CH2CHCH2)(CO)3* → Ir(CH2CHCH2)(CO)2* + CO*", "face": "Ir(100)", "about": "Part of a network of reactions for the thermal atomic layer deposition of Ir on itself. The slab was cut from the crystal at rev-vdW-DF2's lattice (a = 3.859 Å), and is 7.7 Å thick, with its lowest 60% of atoms held. In rev-vdW-DF2 its surface energy is 22% above that of the lowest face that was tried, (111). In rev-vdW-DF2's tests of this slab with Cl, CO and an adatom, a finer k-mesh than the energies' moved an energy of adsorption by up to 0.009 eV (0.5%), a wider cell (where the site was the same) by 0.02 eV (0.9%), and more held layers by 0.06 eV (3.3%), where the percentages are of those energies' mean size. This face is as it was cut. A real clean Ir(100) takes on a denser, nearly hexagonal top layer, which many adsorbates undo, and which wasn't calculated.", "method": "Plane-wave PAW DFT in our DFT code. rev-vdW-DF2 made the structures and vibrations, from starts that learned potentials proposed, and r²SCAN+rVV10, optB88-vdW and RPBE are single points on those structures. optB88-vdW is close kin to rev-vdW-DF2, so their agreement shows little, and RPBE has no dispersion, so it binds large fragments too weakly. A star marks what is adsorbed. Each fragment is alone in its cell on a clean face, where a film that grows is crowded and rough. Energies are electronic, with no zero-point energy unless they say so. The slab is Ir125, with its lowest 75 atoms held, in a cell of 1.86 nm² by 25 Å, with a dipole correction. Its k-mesh is 2×2 shifted for structures and 3×3 shifted for energies, which are extrapolated from a Gaussian smearing of 0.2 eV. Each energy had a search for lower electronic states. rev-vdW-DF2's also tested for a magnet, and the other methods have spin only where it found one. Wavenumbers are with the slab held still, so by the reduced mass the stretch of a bond to one of its atoms is too low, by up to about half where that atom is much the lighter. Reactants and products are each at their lowest found, and apart, from runs that aren't among those timed here. For a metal complex that any cycle doses, a whole silane, H2, O2, O3 and N2O, that is only among the forms in which it lands from the gas. Free molecules and solids were relaxed in rev-vdW-DF2 too, in cells and meshes of their own, and each method has one cutoff for them and the slab. Atoms count as bonded within 1.22 times the sum of their covalent radii plus 0.1 Å, and hollows of different stacking aren't told apart.", "search": "The learned potential PET-MAD began 18 scans and 40 guesses with the bonds half made, and refined the lowest, which it also tried at 24 other places. Another learned potential climbed from 32 copies of the lowest tops. DFT tried 1 of the lowest paths, and a lower one may exist. Moves between sites and conformers are taken to be faster than the step. One calculator jumped between all these structures, which is the likely cause of any warning on its trajectory's energy.", "known_errors": ["Against 15 barriers of small molecules on Ru, Rh, Ir and NiAl, derived from measurements (three are those of functionals that match molecular beams, one of them RPBE), the mean absolute error was 0.41 eV (46% of the mean size) in rev-vdW-DF2, 0.50 (55%) in r²SCAN+rVV10, 0.35 (39%) in optB88-vdW and 0.16 (18%) in RPBE. On average rev-vdW-DF2 put the 7 from the gas 0.56 eV (77%) too low, the 5 splittings on the surface 0.29 eV (31%) too low and the 3 recombinations 0.28 eV (22%) too high. In rev-vdW-DF2, 29 differences between them of over 0.2 eV (0.87 on average) were 58% off, and 86% had the right sign. So rev-vdW-DF2 missed our pass mark (0.2 eV and 25%, with differences under 50% off and 85% right in sign). RPBE met it. Trends between faces are barely tested. No measured case had a halogen, a precursor or a large ligand, or was on Mo or a silicide.", "In all 26 whole reactions that were checked against tabulated enthalpies (of metal halides, carbonyls and RuO₄), all four methods put the way from the gaseous precursor to the film too far uphill, by a mean 1.6 to 1.9 eV a molecule (47% to 57% of the mean size). Their spread doesn't show this error, and how it's shared among the steps is unknown.", "A random 162 steps were searched again on PET-MAD alone, about three times as hard and from another seed. In rev-vdW-DF2 its top was over 0.1 eV lower (about 14% of a typical barrier) in 24, and that much higher in 11. Only 10 of the lower ones were converged saddles that lead to the products, and those were at most 0.5 eV lower.", "As a test of the program alone, VASP made r²SCAN+rVV10 single points on the same structures for 1099 steps of smaller fragments without spin. Its barriers differed from our DFT code's by a mean 0.004 eV (0.6% of their mean size), and by at most 0.03."], "outcome": "The top is a saddle that was converged on DFT's forces, with a negative curvature along its mode. DFT relaxations from its two sides gave the structures before and after it. Those could stop at 0.05 eV/Å, so either may be a shelf and no true minimum.", "top_above_the_reactants_eV": {"rev-vdW-DF2": 0.08, "r²SCAN+rVV10": 0.06, "optB88-vdW": 0.07, "RPBE": 0.04, "range": "0.04 eV, of values near zero (0.02 eV without RPBE)"}, "top_above_the_free_molecule_eV": {"rev-vdW-DF2": -5.03, "r²SCAN+rVV10": -5.72, "optB88-vdW": -4.93, "RPBE": -2.95, "range": "2.77 eV, 59% of their mean size (0.79 eV without RPBE)", "signs": "agree"}, "reaction_energy_eV": {"rev-vdW-DF2": -0.4, "r²SCAN+rVV10": -0.45, "optB88-vdW": -0.43, "RPBE": -0.59, "range": "0.19 eV, 41% of their mean size (0.05 eV without RPBE)", "signs": "agree"}, "rates": {"about": "By transition-state theory, at kT/h over the highest in free energy of the top and the two sides, with no tunnelling, diffusion or count of equivalent paths. Where two fragments meet, a constant is per site, and is to be multiplied by both coverages. The adsorbate's atoms vibrate harmonically on a rigid slab, with imaginary modes and those under 50 cm⁻¹ raised to that, which understates the entropy of what is loosely bound.", "°C": [200, 300, 400], "forward": {"rev-vdW-DF2_zero_point_change_to_the_top_eV": -0.03, "rev-vdW-DF2_prefactor_over_the_top_at_300_°C_per_s": "7.4e+12", "log10_rate_constant_per_s": {"rev-vdW-DF2": [12.3, 12.4, 12.5], "r²SCAN+rVV10": [12.5, 12.6, 12.7], "optB88-vdW": [12.4, 12.5, 12.6], "RPBE": [12.7, 12.7, 12.8], "range": [0.4, 0.3, 0.3], "range_without_RPBE": [0.2, 0.2, 0.2]}}, "backward": {"rev-vdW-DF2_zero_point_change_to_the_top_eV": 0.0, "rev-vdW-DF2_prefactor_over_the_top_at_300_°C_per_s": "5.8e+11", "log10_rate_constant_per_s": {"rev-vdW-DF2": [6.6, 7.5, 8.1], "r²SCAN+rVV10": [6.4, 7.3, 8.0], "optB88-vdW": [6.4, 7.3, 8.0], "RPBE": [5.0, 6.2, 7.0], "range": [1.6, 1.3, 1.1], "range_without_RPBE": [0.2, 0.2, 0.1]}}, "from_the_gas": {"about": "Of an ideal gas that is trapped at every collision, and then either leaves or takes this step, on 15 sites a nm².", "collisions_per_site_and_s_at_10_Pa": [4500.0, 4100.0, 3800.0], "log10_chance_per_collision": {"rev-vdW-DF2": [0.0, 0.0, 0.0], "r²SCAN+rVV10": [0.0, 0.0, 0.0], "optB88-vdW": [0.0, 0.0, 0.0], "RPBE": [0.0, 0.0, 0.0], "range": [0.0, 0.0, 0.0], "range_without_RPBE": [0.0, 0.0, 0.0]}}}, "in_rev-vdW-DF2": {"apart": {"Ir(CH2CHCH2)(CO)3*": "Ir to 4 Ir; C to 1 Ir (×4)", "Ir(CH2CHCH2)(CO)2*": "Ir to 4 Ir; C to 1 Ir (×3)", "CO*": "C to 1 Ir"}, "along_the_path": {"before": {"eV_against_the_top_on_the_structures_mesh": -0.08, "parting_Ir1–C10_Å": 2.09, "bonded": "Ir to 4 Ir; C to 1 Ir (×4)"}, "top": {"eV_against_the_top_on_the_structures_mesh": 0.0, "parting_Ir1–C10_Å": 2.5, "bonded": "Ir to 4 Ir; C to 1 Ir (×4)"}, "after": {"eV_against_the_top_on_the_structures_mesh": -0.04, "parting_Ir1–C10_Å": 2.95, "bonded": "Ir to 4 Ir; C to 1 Ir (×4)"}}, "at_the_top": {"bonds_to_the_slab_Å": {"Ir1–Ir(s)": [2.69, 2.75, 2.77, 2.78], "C2–Ir(s)": [2.13], "C5–Ir(s)": [2.26], "C10–Ir(s)": [1.89], "C12–Ir(s)": [2.07]}, "own_bonds_Å": {"C2–C5": 1.49, "Ir1–C7": 2.15, "C5–C7": 1.48, "C10–O11": 1.17, "Ir1–C12": 1.99, "C12–O13": 1.18, "Ir1–C14": 1.87, "C14–O15": 1.15}, "bader_charge_e": -0.26, "bader_charges_e": {"Ir1": 0.42, "C2": -0.12, "C5": -0.08, "C7": -0.09, "C10": 0.87, "O11": -1.09, "C12": 0.82, "O13": -1.08, "C14": 0.97, "O15": -1.09}, "work_function_eV": {"clean": 5.81, "with_it": 5.71}, "d_band_centre_of_the_bonded_atoms_when_clean_eV": -2.03, "largest_move_of_a_slab_atom_Å": 0.22, "wavenumbers_cm-1": "112i 45 54 66 69 84 94 125 128 158 189 218 274 321 376 402 413 429 455 471 484 491 508 539 552 655 765 848 908 989 1019 1056 1102 1161 1277 1375 1424 1795 1900 2012 2820 2934 2975 3005 3046", "structure_Å": "Ir1 0.00 0.00 1.99; C2 -3.49 -1.55 2.11; H3 -4.19 -2.27 2.55; H4 -3.67 -0.55 2.54; C5 -2.07 -1.97 2.21; H6 -1.95 -3.07 2.16; C7 -1.17 -1.34 3.20; H8 -1.69 -0.74 3.95; H9 -0.48 -2.05 3.67; C10 1.70 -1.83 2.05; O11 2.06 -2.28 3.07; C12 -1.47 1.33 2.15; O13 -2.11 1.89 2.97; C14 0.99 0.69 3.42; O15 1.59 1.14 4.29; Ir(s) -1.36 -1.52 0.11; Ir(s) -1.38 1.33 0.09; Ir(s) 1.48 -1.53 0.20; Ir(s) 1.43 1.27 0.02; Ir(s) -4.04 -1.49 0.05"}}, "notes": ["Whatever has over nine atoms other than H is in a wider cell than the rest. Each energy is taken against its own cell's clean slab."], "doubts": ["Some of these results are doubtful; see the notes after them."], "notes_on_the_results": {"doubts": ["On PET-MAD the molecule broke as it landed in 25 of 112 tries, so it probably also has a faster way to split than this one."]}, "run_times": ["a search for a fragment's poses with the learned potential PET-MAD (140 atoms): 1,876 s on 16 vCPUs (AMD EPYC).", "a search for a step's saddles with the learned potential PET-MAD (140 atoms): 1,469 s on 16 vCPUs (AMD EPYC).", "rev-vdW-DF2 search for a saddle and its ends in our DFT code, with the learned potential PET-MAD choosing the steps (140 atoms): 1,027 s on 16 vCPUs (AMD EPYC).", "rev-vdW-DF2 relaxation of a slab in our DFT code (125 atoms): 186 s on 16 vCPUs (Intel Xeon).", "a run of our DFT code that needed more memory, 2 runs (125 to 140 atoms): 332 to 450 s each on 16 vCPUs (AMD EPYC, Intel Xeon).", "rev-vdW-DF2 single point on a slab in our DFT code, with a search for lower electronic states, 2 runs (125 to 140 atoms): 424 to 863 s each on 32 vCPUs (AMD EPYC, Intel Xeon).", "r²SCAN+rVV10 single point on a slab in our DFT code, with a search for lower electronic states, 2 runs (125 to 140 atoms): 405 to 681 s each on 16 vCPUs (AMD EPYC).", "optB88-vdW single point on a slab in our DFT code, with a search for lower electronic states, 2 runs (125 to 140 atoms): 155 to 316 s each on 16 vCPUs (AMD EPYC).", "RPBE single point on a slab in our DFT code, with a search for lower electronic states, 2 runs (125 to 140 atoms): 231 to 494 s each on 16 vCPUs (Intel Xeon).", "rev-vdW-DF2 single point on a slab in our DFT code, with a search for lower electronic states (125 atoms): 291 s on 16 vCPUs (Intel Xeon).", "searches for saddles and their ends with a learned potential, and not DFT (140 atoms): 37 s on one shared H100.", "rev-vdW-DF2 force constants of an adsorbate by finite differences in our DFT code, 3 runs (140 atoms): 2,765 to 4,815 s each on 16 vCPUs (Intel Xeon)."]}